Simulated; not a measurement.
{"material": "amorphous Ge₉Se₈₁S₁₀", "family": "selector and phase-change alloys", "design": {"base": "Se", "second": "Ge", "second_percent": 9, "third": "S", "third_percent": 10, "fourth": null, "fourth_percent": 0}, "nominal_atomic_percent": {"Ge": 9.0, "S": 10.0, "Se": 81.0}, "method": "A learned potential (a NEP) cooled 6 melts of about 100 atoms (starting temperature 1200 K) at 0.7 K/ps, under 0.3 GPa, and another, PET-MAD, annealed them. r²SCAN+rVV10 then relaxed each glass's atoms and volume at 0 K. The melts were cooled under a load, which was chosen to bring six trial glasses near their measured densities. So fast a quench leaves more disorder than a real glass has, and the composition may really crystallise or unmix. VASP then calculated the cells in r²SCAN+rVV10 at one k-point, without spin. A cell counts as relaxed if no force is over 0.15 eV/Å. A learned potential proposes how the ions follow a strain or a field, and directions in which it slides are pinned. That can leave one cell's modulus a fifth too high. The moduli are Voigt's averages, an upper bound. Neighbours are counted within 0.4 Å of the sum of their covalent radii but not across four-membered rings, and their means are over the atoms. The mean bond length averages each kind of bond's median. The formation energy is from the elements' crystals and molecules, whose runs had their own cutoff and k-meshes, with no correction. The electrons' responses are plain r²SCAN's. The spectrum is of independent electrons on a finer mesh, with the empty bands raised by HSE06's shift. Tauc's line is fitted where α is 100,000 to 400,000 per cm. The index is at 1550 nm, from that spectrum alone. The index leaves out the defects' absorption, below the Tauc gap or under 0.25 eV in r²SCAN. A nearly gapless cell's index can be a fifth from the others'.", "check_against_measurements": {"summary": "Against measurements on chalcogenide films and glasses, this method's mean error, and its root-mean-square error in a change, were: density 3% low and 4% (32 cases, and 1 with no value); Young's modulus 14% low and 20% (32 cases); index 7% high and 11% (18 cases); dielectric constant κ 4% high and 24% (8 cases, and 2 with no value); Tauc gap 22% low and 29% (27 cases). Over amorphous materials of all sorts, they were 1% high and 2% for 50 bond lengths, and 1% high and 13% for 53 coordination numbers. Between like materials the Tauc gap did no better than predicting no change. There were too few cases to judge dielectric constant κ. No formation energy or thermal conductivity was compared.", "properties": {"density": {"bar": "met", "least_change_taken_as_resolved": "10%"}, "Young's modulus": {"bar": "missed, with an error in a change of 20%, against a bar of 13% and 44% for predicting no change", "least_change_taken_as_resolved": "22%"}, "refractive index": {"bar": "missed, with an error in a change of 11%, against a bar of 3.5% and 22% for predicting no change", "least_change_taken_as_resolved": "13%"}, "mean bond length": {"bar": "missed, with an error in a change of 2.7% among films, against a bar of 2% and 22% for predicting no change", "least_change_taken_as_resolved": "4%"}, "mean coordination number": {"bar": "missed, with an error in a change of 13% (15% among films), against a bar of 10% and 69% for predicting no change", "least_change_taken_as_resolved": "17%"}}, "failed": {"Tauc gap, between like materials": "an error in a change of 29%, against a bar of 9% and 24% for predicting no change"}}, "remarks": ["Tauc's line is fitted to the cells' mean r²SCAN spectrum of independent electrons, raised by that much, where α is 100,000 to 400,000 cm⁻¹."], "density_g_per_cm3": {"mean": 4.017, "standard_error": 0.016, "cells": 6}, "youngs_modulus_gpa": {"mean": 11.587, "standard_error": 0.472, "cells": 6}, "refractive_index": {"mean": 2.553, "standard_error": 0.013, "cells": 4}, "static_dielectric_constant": {"mean": 8.054, "standard_error": 0.271, "cells": 4}, "tauc_gap_ev": {"mean": 1.601, "standard_error": 0.04, "cells": 4}, "mean_coordination": {"mean": 2.19, "standard_error": 0.007, "cells": 6}, "mean_bond_length_angstrom": {"mean": 2.343, "standard_error": 0.001, "cells": 6}, "formation_energy_ev_per_atom": {"mean": 0.014, "standard_error": 0.002, "cells": 6}, "reuss_lower_bound_on_youngs_modulus_gpa": 9.614, "neighbours": {"Ge": {"S": {"number": 0.759, "median_distance_angstrom": 2.25}, "Se": {"number": 3.241, "median_distance_angstrom": 2.386}}, "S": {"Ge": {"number": 0.683, "median_distance_angstrom": 2.25}, "S": {"number": 0.033, "median_distance_angstrom": 2.049}, "Se": {"number": 1.267, "median_distance_angstrom": 2.212}}, "Se": {"Ge": {"number": 0.36, "median_distance_angstrom": 2.386}, "S": {"number": 0.156, "median_distance_angstrom": 2.212}, "Se": {"number": 1.498, "median_distance_angstrom": 2.361}}}, "spectrum": {"note": "Near and below the gap it includes the defect states that so fast a quench leaves.", "photon_energy_ev": [0.6, 1.1, 1.6, 2.1, 2.6, 3.1, 3.6, 4.1, 4.6], "epsilon_2": [0.0, 0.0, 0.072, 1.193, 3.981, 6.093, 7.474, 7.319, 6.425]}, "notes_on_the_results": {"remarks": ["HSE06's highest filled and lowest empty levels at Γ, which may be a defect's, lie 1.85, 1.47, 1.50, 1.96 eV apart in the cells. It puts the six levels on each side of the gap 0.62 eV further apart, on average, than r²SCAN does.", "The cells' own indices are 2.544, 2.539, 2.590, 2.538, and those cells' mean density is 4.033 g/cm³."]}, "run_times": ["melt and quench on a learned NEP in LAMMPS, and an anneal on PET-MAD-S 1.6, 6 runs (100 atoms): 1,220 to 1,337 s each on 4 vCPUs (AMD EPYC).", "r²SCAN+rVV10 relaxation in VASP, 6 runs (100 atoms): 725 to 4,110 s each on 16 vCPUs (AMD EPYC, Intel Xeon).", "r²SCAN response to a field in VASP, 4 runs (100 atoms): 2,512 to 3,212 s each on 16 vCPUs (AMD EPYC).", "r²SCAN+rVV10 force constants in VASP, 4 runs (100 atoms): 513 to 1,329 s each on 16 vCPUs (AMD EPYC, Intel Xeon).", "r²SCAN+rVV10 elastic constants in VASP, 6 runs (100 atoms): 918 to 1,626 s each on 16 vCPUs (AMD EPYC, Intel Xeon).", "HSE06 levels in VASP, 4 runs (100 atoms): 176 to 260 s each on 16 vCPUs (AMD EPYC, Intel Xeon).", "r²SCAN optical spectrum in VASP, 4 runs (100 atoms): 633 to 1,398 s each on 16 vCPUs (AMD EPYC, Intel Xeon)."]}